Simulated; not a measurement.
{"property": "binding of a point defect to a dislocation", "host": "GaAs", "host_structure": "zinc-blende", "dislocation": "perfect screw dislocation", "burgers_vector": "1/2⟨110⟩, 4.01 Å long", "line": "⟨110⟩", "form": "glide set, reconstructed with a double period, which in r²SCAN lies 0.04 eV/Å above the lowest form found", "defect": "Ga vacancy", "series": ["Substitutes for Ga, and its vacancy, at the perfect screw dislocation (glide set) in GaAs, by defect", "Ga vacancy at the dislocations of GaAs, by dislocation"], "definition": "The defect's energy in the perfect crystal less that at its best place found at the core, each over the same cell without it, so that a positive value means attraction. The defect is defined by the atoms added and removed, and may take any shape. The main value has the Fermi level at the middle of each method's own gap, and on each side the charge that HSE06 makes stable there, among those found. The cores' own bands keep their filling.", "cell": "A periodic cell of 576 atoms, 16.0 Å long along the line, has two straight dislocations of opposite sign. Each lies 20 Å from the nearest other, and the cell was strained to cancel its mean stress, except along the line. They were begun undissociated, and the cell is too small for widely split partials. One dislocation takes the defect.", "method": "Plane-wave PAW DFT in our DFT code, at 0 K, with no vibrations or spin–orbit coupling. Every run has a cutoff of 330 eV (the middle of its fade, and below the program's default for many elements), with our DFT code's larger frozen core for As, and Gaussian smearing of 0.01 eV. r²SCAN relaxed the structures, at its own lattice. The values in HSE06 and a dielectric-dependent r²SCAN hybrid (8.6% exact exchange, which is 1/ε∞ in r²SCAN) are single points on those. Each supercell's energy follows our DFT code's search for lower electronic states, magnetic ones included. The reference is a perfect supercell of 576 atoms with the same length along the line. Forces are under 0.02 eV/Å, at the k-point (¼, ¼, ¼). Charged cells have Kumagai and Oba's correction, with r²SCAN's static permittivity (a mean of 13.7), and the two cells are aligned by the potential at the atoms farthest from the cores. A charge counts only where our own test finds its carriers bound to the defect, and not spread through the cell or along a core. A carrier that only a hybrid's own relaxation would trap is missed.", "search": "At the core the learned potential PET-MAD made 63 relaxations, from unlike sites and from random leaps. At each charge of the main search another learned potential relaxed 43 starts. In 160 more in all, a neighbour had filled the vacancy. DFT relaxed 35 structures: the lowest of those and some sites picked for their strain or bonding, and at other charges its own lowest and some with a bond opened. The perfect crystal was searched likewise, with 22 in DFT.", "known_errors": "This kind of calculation missed its small check against measurements. In Si, r²SCAN binds neutral O 44% and neutral B 90% more strongly than measured, and neutral Au 53% more weakly, though measurements average over sites. A weaker check of sites, mostly against images of nitride alloys, passed with 9 of 10: in eight cases in GaN, AlN and diamond (four from one experiment) r²SCAN puts the solute on the observed side of the core, as its size alone would, and in GaN it picks the dislocation that gathers more Al, but not the one that gathers more Mg. Binding energies in other hosts, and the charge levels, are unchecked. In 15 repeats, a cell with 1.8 times the atoms changed r²SCAN's binding by 0.025 eV (3%) on average, and by up to 0.08 eV (20%) for a charged dopant in GaAs. In 5, a longer line changed it by 0.016 eV (1%) on average. In 29 random cases, two searches from different seeds, one twice as wide and neither with exchanges of atoms, gave main values within 0.05 eV in 25. For a vacancy and an interstitial in SiC they differed by 0.6 and 0.7 eV (19 and 66%). In 6 cases the energy at some charge differed by over 0.1 eV, so the other charges and the levels are less sure. On 67 bindings in 14 semiconductors, r²SCAN in VASP differed by 0.024 eV (2%) on average, and at most by 0.18 eV (43%), for Cu in InP. That leaves out five in which VASP ended in another spin state, and those in which it gave no value. In 58 tests of r²SCAN, PBEsol and RPBE on small cells, these settings gave forces within 0.5% of those at 600 eV with the default cores.", "doubts": ["Some of these results are doubtful; see the notes after them."], "charge": {"at_the_core": -1, "in_the_perfect_crystal": -2}, "binding_energy_eV": {"r²SCAN": 1.74, "HSE06": 1.98, "dielectric-dependent r²SCAN hybrid": 1.86}, "agreement": "All find attraction. They span 0.24 eV, or 13% of their mean size.", "by_charge": {"+3": {"r²SCAN at the core": "2 As + 1 Ga at 2.26–2.66 Å from the defect's middle, 0.0 μB, but not stable while the clean core is neutral, so the core itself may hold these carriers", "r²SCAN in the perfect crystal": "1 As at 2.26 Å from the defect's middle, 0.0 μB"}, "+2": {"r²SCAN at the core": "2 As + 1 Ga at 2.24–2.66 Å from the defect's middle, 1.0 μB, but not stable while the clean core is neutral, so the core itself may hold these carriers", "r²SCAN in the perfect crystal": "1 As + 3 Ga at 2.26–2.69 Å from the defect's middle, 1.0 μB, and metastable, as freeing carriers to a band gains 0.21 eV"}, "+1": {"r²SCAN at the core": "2 As + 1 Ga at 2.25–2.64 Å from the defect's middle, 0.0 μB", "r²SCAN in the perfect crystal": "2 Ga + 1 As at 2.00–2.32 Å from the defect's middle, 0.0 μB", "binding_eV": {"r²SCAN": 2.03, "HSE06": 2.04}}, "0": {"r²SCAN at the core": "3 As at 1.98–2.51 Å from the defect's middle, 1.0 μB", "r²SCAN in the perfect crystal": "4 As at 2.26–2.29 Å from the defect's middle, 3.0 μB", "binding_eV": {"r²SCAN": 1.95, "HSE06": 2.28}}, "−1": {"r²SCAN at the core": "3 As at 1.94–2.42 Å from the defect's middle, 0.0 μB", "r²SCAN in the perfect crystal": "4 As at 2.21–2.26 Å from the defect's middle, 0.0 μB", "binding_eV": {"r²SCAN": 1.92, "HSE06": 2.26}}, "−2": {"r²SCAN at the core": "3 As at 1.95–2.41 Å from the defect's middle, 1.0 μB", "r²SCAN in the perfect crystal": "4 As at 2.17–2.35 Å from the defect's middle, 1.0 μB", "binding_eV": {"r²SCAN": 1.34, "HSE06": 1.45}}, "−3": {"r²SCAN at the core": "3 As + 1 Ga at 1.93–2.43 Å from the defect's middle, 0.0 μB", "r²SCAN in the perfect crystal": "4 As at 2.18 Å from the defect's middle, 0.0 μB", "binding_eV": {"r²SCAN": 0.92, "HSE06": 0.94}}}, "charge_levels": {"about": "Transitions between the charges that count, in eV above the perfect crystal's valence edge, so with no shallow, hydrogen-like ones. HSE06 has only the charges that r²SCAN makes stable, or nearly so, in or near its gap, at the core or in the crystal. The core's are given only within the window in which the clean core stays neutral, as judged by the clean array's bands and by opening a bond to trap two carriers. Here it's narrowed by a deeper trap, which separate runs found by relaxing a guest's charged form without the guest.", "r²SCAN": {"crystal's_gap": 0.96, "in_the_perfect_crystal": {"+1/−1": 0.19, "−1/−2": 0.3, "−2/−3": 0.53}, "window": [0.14, 0.79], "at_the_core": {"+1/−1": 0.24}, "binding_eV_with_the_Fermi_level_at_the_window's_ends": [2.03, 1.17]}, "HSE06": {"crystal's_gap": 1.36, "in_the_perfect_crystal": {"+3/+1": 0.19, "+1/−2": 0.51, "−2/−3": 0.71}, "window": [0.17, 1.1], "at_the_core": {"+1/−1": 0.46}, "binding_eV_with_the_Fermi_level_at_the_window's_ends": [2.0, 1.17]}}, "by_place": {"about": "r²SCAN's binding at each unlike place that it relaxed, with the charge −3 there and in the perfect crystal.", "columns": ["x from the core's middle (Å)", "y", "the clean site's volume (% over the crystal's)", "nearest atoms", "binding (eV)"], "rows": [[-1.0, 0.7, 5.3, "3 As + 1 Ga at 1.93–2.43 Å from the defect's middle", 0.92], [2.8, 0.5, 5.6, "4 As at 2.17–2.49 Å from the defect's middle", 0.89], [-1.0, 0.8, 5.5, "3 As + 1 Ga at 1.95–2.42 Å from the defect's middle", 0.89], [9.8, -9.3, 0.2, "4 As at 2.17–2.20 Å from the defect's middle", 0.05, "between the dislocations"]]}, "structures_in_r²SCAN": {"about": "Of the main states. Atoms are given in Å from the middle of the defect, with z along the line, and at the core y normal to {111}. The crystal's nearest neighbours are 2.45 Å apart.", "clean_core": {"period_ang": 8.02, "in_8.02_ang_of_line": {"rings_of_3_4_5_or_7_atoms": {"5": 4, "7": 8}, "atoms_without_their_four_usual_neighbours": {"As bonded to 1 As and 3 Ga": 2, "Ga bonded to 3 As and 1 Ga": 2}}, "shortest_and_longest_bonds_ang": {"Ga–As": [2.39, 2.62], "As–As": [2.59, 2.59], "Ga–Ga": [2.61, 2.61]}, "least_and_greatest_bond_angle_deg": [91, 127]}, "at_the_core": {"ang_from_the_core's_middle": 1.3, "clean_site's_Voronoi_volume_percent_over_the_crystal's": 5.3, "clean_site's_neighbours": {"As": 3, "Ga": 1}, "electron's_potential_energy_at_the_clean_site_over_the_far_atoms'_eV": 0.24, "nearest_atoms": "3 As at 1.94–2.42 Å from the defect's middle", "ang_off_its_site": 0.03, "host_atoms_that_moved_over_0.3_bonds": 1, "moment_added_to_the_cell_muB": 0.0, "charge_correction_eV": 0.05, "atoms": ["As -1.75 -0.80 -0.21", "As 1.34 -0.97 -1.60", "As 0.14 2.11 -1.19", "Ga -1.02 3.13 0.74", "Ga -0.17 0.17 3.46", "Ga 3.57 -0.27 -0.56", "Ga -3.31 -0.13 1.48", "As 0.13 2.44 2.83", "Ga -1.98 -3.22 0.13", "Ga -3.04 -0.08 -2.27", "Ga 1.55 -3.40 -1.24", "Ga 2.33 3.11 -1.58", "As 3.64 2.18 0.21", "As -3.33 2.34 1.23", "As -2.25 -0.96 3.67"]}, "in_the_perfect_crystal": {"nearest_atoms": "4 As at 2.17–2.35 Å from the defect's middle", "ang_off_its_site": 0.0, "host_atoms_that_moved_over_0.3_bonds": 0, "moment_added_to_the_cell_muB": 1.0, "charge_correction_eV": 0.22, "atoms": ["As -2.04 -0.75 0.03", "As 0.03 2.18 0.04", "As 1.05 -0.74 -1.77", "As 1.10 -0.78 1.93", "Ga -1.08 3.20 -1.88", "Ga -3.39 -0.05 -1.88", "Ga 0.07 -0.05 -3.90", "Ga -3.43 -0.05 1.89", "Ga -1.10 3.24 1.90", "Ga 3.35 -0.05 -2.03", "Ga 1.16 -3.15 -2.03", "Ga -2.34 -3.15 -0.01", "Ga 2.19 3.25 -0.01", "Ga 1.13 -3.22 1.96", "Ga 3.42 0.01 1.96", "Ga -0.01 0.00 3.96"]}}, "notes_on_the_results": {"doubts": ["This form of the core is metastable, and its atoms have moved, so part of the binding may be its own fall towards a lower form."]}, "run_times": ["r²SCAN relaxation of the host alone in the dipole's cell, with a search for lower electronic states, in our DFT code (576 atoms): 50 s on one H100.", "a search of a defect's sites and shapes, with the learned potential PET-MAD, 2 runs (576 atoms): 206 to 280 s each on 16 vCPUs (AMD EPYC).", "r²SCAN relaxation of the defect in the dipole's cell, with a search for lower electronic states, in our DFT code, 35 runs (575 atoms): 47 to 226 s each on one H100.", "relaxations with a learned potential, and not DFT, 24 runs (575 atoms): 4 to 15 s each on one shared H100.", "HSE06 single point of the defect in the dipole's cell, with a search for lower electronic states, in our DFT code, 6 runs (575 atoms): 98 to 115 s each on one H100.", "HSE06 single point of the host alone in the dipole's cell, with a search for lower electronic states, in our DFT code (576 atoms): 85 s on one H200.", "r²SCAN relaxation of carriers that the clean core traps, in the dipole's cell, with a search for lower electronic states, in our DFT code, 3 runs (576 atoms): 52 to 392 s each on one H200.", "HSE06 single point of carriers that the clean core traps, in the dipole's cell, with a search for lower electronic states, in our DFT code, 2 runs (576 atoms): 87 to 94 s each on one H200.", "r²SCAN relaxation of carriers that the clean core traps, in the dipole's cell, with a search for lower electronic states, in our DFT code (576 atoms): 57 s on one H100.", "dielectric-dependent r²SCAN hybrid single point of the defect in the dipole's cell, with a search for lower electronic states, in our DFT code (575 atoms): 125 s on one H100.", "dielectric-dependent r²SCAN hybrid single point of the host alone in the dipole's cell, with a search for lower electronic states, in our DFT code (576 atoms): 117 s on one H200.", "r²SCAN relaxation of the host alone in the perfect supercell, with a search for lower electronic states, in our DFT code (576 atoms): 41 s on one H100.", "r²SCAN relaxation of the defect in the perfect supercell, with a search for lower electronic states, in our DFT code, 22 runs (575 atoms): 47 to 569 s each on one H100.", "HSE06 single point of the defect in the perfect supercell, with a search for lower electronic states, in our DFT code, 6 runs (575 atoms): 97 to 391 s each on one H100.", "HSE06 single point of the host alone in the perfect supercell, with a search for lower electronic states, in our DFT code (576 atoms): 87 s on one H200.", "dielectric-dependent r²SCAN hybrid single point of the defect in the perfect supercell, with a search for lower electronic states, in our DFT code (575 atoms): 150 s on one H100.", "dielectric-dependent r²SCAN hybrid single point of the host alone in the perfect supercell, with a search for lower electronic states, in our DFT code (576 atoms): 114 s on one H200."]}